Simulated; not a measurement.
{"formula": "BaZrO3", "space_group": "R-3c", "property": "self-trapping of a carrier as a small polaron", "of": {"carrier": "electron"}, "method": {"name": "r²SCAN supercell at one k-point, searched from several distortions in PBEsol, with the carrier's self-interaction avoided by taking its energy from an orbital of the distorted, neutral cell and its forces from a run with a twentieth of it", "program": "VASP 6.6.1, with our DFT code for the permittivities", "known_error": "In 34 cases in oxides and halides, of which only three were free holes, it agreed with measurement on whether a carrier traps itself."}, "notes": ["A starting distortion around a single atom was calculated for Zr, and for no other element.", "The remaining notes are on the crystal's structure and ground state.", "The gap in r²SCAN is typically 20 to 30% too narrow, by our tests."], "values": {"trapping_energy_eV": 0.0}, "structure": {"cell": {"a": 5.947, "c": 14.564}, "sites": [["Ba", "6a", 0, 0, 0.25], ["Zr", "6b", 0, 0, 0], ["O", "18e", 0.4921, 0, 0.25]], "relaxed_in": "r²SCAN", "starting_structure": "a calculated one from the Open Quantum Materials Database"}, "ground_state": {"method": "r²SCAN", "program": "our DFT code", "energy_above_hull_meV_per_atom": 0, "magnetic_order": "none"}, "notes_on_the_results": {"notes": ["The supercell has 60 atoms, and its images lie 10.3 Å apart. In that cell, at one mean-value k-point, away from Γ, VASP relaxed two starting distortions with PBEsol, in which none bound the electron, and then the likeliest of them with r²SCAN. In r²SCAN, at that k-point, the undistorted cell's lowest empty orbital is 90% on Zr and 8% on Ba, counting only what lies within spheres about the atoms, which would miss much of it if it is s-like.", "No self-trapped electron was found. From the likeliest starting structure it spread too far to count as localised in both functionals, even when the forces that it exerts on the atoms were artificially increased. So the trapping energy is given as 0. A large polaron, wider than the cell, isn't ruled out.", "The remaining notes are on the crystal's structure and ground state.", "The crystal's structure is within 0.1 Å of space group Pm-3m."]}, "run_times": {"this_property": ["Our DFT code, r²SCAN single point, 2 runs (10 atoms): 6 s (4×4×4 k-mesh) and 10 s (7×7×7 k-mesh) on 4 vCPUs (AMD EPYC).", "Our DFT code, r²SCAN DFPT Γ-point phonons, permittivity and Born charges with their ground state (10 atoms, 4×4×4 k-mesh, further k-points of its own for the field's response): 14 s on 16 vCPUs (AMD EPYC).", "pydefect, finite-size charge corrections, 2 runs: 2 to 3 s each on 4 vCPUs (AMD EPYC)."]}}